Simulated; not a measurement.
{"reaction": "Te(tBu)2 + H2O → Te(tBu)(OH) + isobutane", "what": "Exchange of tBu in bis(tert-butyl)tellurium with H2O, in the gas", "ligands": {"tBu": "tert-butyl", "OH": "hydroxo"}, "about": "Each species is calculated as one uncharged molecule in vacuum, in its lowest form found, whatever its form in a real solid, liquid or vapour. Molecules are chosen to fill series, and some have never been made.", "series": ["Exchange of X in TeX2 with H2O, in the gas", "Exchange of tBu in Te(tBu)2 with a co-reactant, in the gas"], "method": {"program": "The DFT code, in Gaussian basis sets, with all electrons and scalar relativity (X2C).", "structures": "Shapes, conformers and spins were searched with the learned potential OrbMol-v2. The lowest few of each spin were then relaxed in PBE0-D3(BJ), which also gave the harmonic vibrations. That used x2c-TZVPPall on C and H, and the energies' basis on other atoms.", "energies": "Single points on those structures, each with a search for lower electronic states, in x2c-TZVPPall (quadruple zeta from K on) with added diffuse functions, and with no counterpoise correction. Open shells are unrestricted, and so is a singlet where that lowers it. Each species has the spin that is lowest in ωB97M-V, which is the main method. ωB97M(2) is a double hybrid.", "CCSD(T)": "On restricted Hartree–Fock orbitals, in x2c-TZVPPall, plus MP2's change on going to x2c-QZVPPall with added diffuse functions. Hf to Hg instead have cc-pwCVTZ-PP and cc-pwCVQZ-PP, with core potentials. The valence is correlated, with any shells just under it, and the rest is frozen. It isn't extrapolated to a complete basis.", "thermal_terms": "An ideal gas at 1 bar, of rigid rotors with PBE0-D3(BJ)'s unscaled harmonic vibrations. The entropy of modes under about 100 cm⁻¹ is damped by Grimme's formula. Only one conformer counts, so entropies and free energies of floppy molecules are rough. All the methods share these terms, and the spin–orbit shift.", "charges_and_bond_orders": "Intrinsic charges and spin populations come from the DFT code's own form of intrinsic atomic orbitals, and bond orders are Wiberg–Mayer indices in similar orbitals.", "spin_orbit_coupling": "Its shift is that of self-consistent two-component PBE0, in a triple-zeta basis with spin–orbit core potentials on heavy atoms. A light degenerate radical has its first-order lowering instead, and a free F, Cl or Br atom has its hydride's shift plus that lowering (an atom's from the DFT code's built-in PBE atom)."}, "check_against_measurements": "This reaction counts as unchecked, as the check had too few cases like it. On 30 measured exchange enthalpies (nearly all the mean, per ligand, of replacing all of a centre's halides, methyls or hydrides with HF or water), ωB97M-V is off by a mean of 5 kJ/mol (11%), and passes the marks that were set beforehand.", "check_of_the_search": "Of 139 random reactions that were searched again, with 2.5 times the effort and other random starts, 0 of 263 species and 2 of 32 saddles came out over 4 kJ/mol lower. The largest fall in a barrier was 41 kJ/mol (13%). The reaction enthalpies moved by a mean of 0.1 kJ/mol (0.04%). That leaves out 1 whose repeat hadn't ended.", "products_less_reactants": {"enthalpy_at_298_K_kJ_per_mol": {"ωB97M-V": 13.2, "PBE0-D3(BJ)": 17.9, "r²SCAN-D4": 8.8, "ωB97M(2)": 16.5, "CCSD(T)": 24.7}, "agreement": "The 5 values agree on its sign. They span 16 kJ/mol, or 121% of ωB97M-V's.", "its_parts_kJ_per_mol": {"ωB97M-V electronic energy": 13.0, "spin–orbit shift": -1.0, "PBE0-D3(BJ) zero-point energy": 5.0, "heating to 298 K": -3.7}, "PBE0-D3(BJ)_entropy_at_298_K_J_per_mol_K": 35, "ωB97M-V_Gibbs_energy_at_1_bar_kJ_per_mol": {"298 K": 3, "500 K": -5, "700 K": -12}, "D3(BJ)_dispersion's_part_of_PBE0's_value_kJ_per_mol": 15.7}, "barrier": {"path": "One step, in the reactant's spin, in which one molecule of the co-reactant binds to the centre, and passes a hydrogen to the leaving ligand's donor atom. No other mechanism was searched, and one may be faster. Any complex of the two reactants isn't calculated here. Where a Lewis acid meets a base such as NH3 or H2O, the barrier from their complex can be higher by 100 kJ/mol or more.", "search": "It's the lowest found in 24 tries with the learned potential OrbMol-v2, refined in PBE0-D3(BJ). Only the potential's own saddle, which lies close by, was followed downhill to both sides.", "check_against_measurements": "This kind of step is unchecked, as the check had no such case. A check on 9 measured activation energies (of β-hydride elimination from alkyls of B, Al and Ga, and of the decay of SiH4, Si2H6 and GeH4) missed its marks, as only 5 gave a saddle in PBE0. With ωB97M-V added for such saddles, 9 of the same cases give one, and ωB97M-V is off by a mean of 10 kJ/mol (6.3%), and most on Si2H6, whose saddle lies under its products. Its changes between like molecules are 83% off, and too few are clear for a verdict.", "from_the_separate_reactants_to_the_saddle_without_tunnelling": {"enthalpy_at_298_K_kJ_per_mol": {"ωB97M-V": 237.8, "PBE0-D3(BJ)": 221.7, "r²SCAN-D4": 205.0, "ωB97M(2)": 241.3, "CCSD(T)": 243.1}, "agreement": "The 5 values agree on its sign. They span 38 kJ/mol, or 16% of ωB97M-V's.", "its_parts_kJ_per_mol": {"ωB97M-V electronic energy": 252.1, "spin–orbit shift": -2.5, "PBE0-D3(BJ) zero-point energy": -8.2, "heating to 298 K": -3.5}, "PBE0-D3(BJ)_entropy_at_298_K_J_per_mol_K": -136, "ωB97M-V_Gibbs_energy_at_1_bar_kJ_per_mol": {"298 K": 278, "500 K": 307, "700 K": 336}, "D3(BJ)_dispersion's_part_of_PBE0's_value_kJ_per_mol": -3.2}, "saddle_in_PBE0-D3(BJ)": {"imaginary_wavenumber_cm⁻¹": 1522, "breaking": [{"bond": "O–H", "length_Å": 1.162, "order": 0.45}, {"bond": "Te–C", "length_Å": 2.728, "order": 0.36}], "forming": [{"bond": "C–H", "length_Å": 1.492, "order": 0.31}, {"bond": "Te–O", "length_Å": 2.236, "order": 0.39}], "moving_hydrogen's_intrinsic_charge_e": 0.3, "centre's_intrinsic_charge_e": 0.43, "atoms_Å": "Te 0.000 0.000 0.000; C -2.820 1.118 0.116; C -1.792 1.969 -0.594; C -2.252 2.234 -2.022; C -1.556 3.258 0.173; H -2.524 0.879 1.142; H -3.015 0.179 -0.409; H -3.773 1.662 0.178; H -2.360 1.304 -2.585; H -1.561 2.884 -2.566; H -3.231 2.733 -2.020; H -0.817 3.898 -0.315; H -1.203 3.055 1.187; H -2.489 3.833 0.254; C 1.992 -1.986 0.726; C 2.071 -0.714 -0.108; C 3.021 0.286 0.524; C 2.493 -1.042 -1.529; H 1.316 -2.724 0.287; H 2.984 -2.447 0.788; H 1.665 -1.783 1.750; H 4.041 -0.118 0.522; H 3.029 1.226 -0.027; H 2.745 0.500 1.557; H 1.794 -1.725 -2.014; H 2.580 -0.141 -2.139; H 3.481 -1.519 -1.521; O 0.739 1.651 -1.314; H -0.383 1.812 -1.058; H 0.807 1.335 -2.221"}}, "rates": {"method": "Transition-state theory for this one path, with no tunnelling or recrossing, for a free precursor molecule in 100 Pa of the co-reactant. It's capped where the step or its reverse would outrun the collisions of hard spheres 5 Å across. Where the two bind by over about 90 kJ/mol, most of the precursor can be held as their complex, and reacts more slowly than this. It's the forward rate alone, in the high-pressure limit, so a small molecule at a reactor's pressure can be far slower, and a surface far faster. The rates aren't checked against measurements, and an error of 10 kJ/mol changes one 8-fold at 300 °C. The methods share their entropies, whose error can be tenfold too, and isn't in the spread.", "200 °C": {"log10_of_the_rate_per_s": {"ωB97M-V": -23.5, "PBE0-D3(BJ)": -21.7, "r²SCAN-D4": -19.9, "ωB97M(2)": -23.9, "CCSD(T)": -24.1}, "spread_across_methods_in_powers_of_ten": 4.2, "in_ωB97M-V": {"set_by": "the saddle", "ΔH_kJ_per_mol": 238, "log10_of_the_prefactor_of_exp(−ΔH/RT)_per_s": 2.8}}, "300 °C": {"log10_of_the_rate_per_s": {"ωB97M-V": -18.9, "PBE0-D3(BJ)": -17.4, "r²SCAN-D4": -15.9, "ωB97M(2)": -19.2, "CCSD(T)": -19.4}, "spread_across_methods_in_powers_of_ten": 3.5, "in_ωB97M-V": {"set_by": "the saddle", "ΔH_kJ_per_mol": 239, "log10_of_the_prefactor_of_exp(−ΔH/RT)_per_s": 2.9}}, "400 °C": {"log10_of_the_rate_per_s": {"ωB97M-V": -15.6, "PBE0-D3(BJ)": -14.4, "r²SCAN-D4": -13.1, "ωB97M(2)": -15.9, "CCSD(T)": -16.1}, "spread_across_methods_in_powers_of_ten": 3.0, "in_ωB97M-V": {"set_by": "the saddle", "ΔH_kJ_per_mol": 240, "log10_of_the_prefactor_of_exp(−ΔH/RT)_per_s": 3.0}}}, "species": [{"species": "Te(tBu)2", "name": "bis(tert-butyl)tellurium", "formula": "C8H18Te", "spin": "singlet", "starts_relaxed": {"by the learned potential": 32, "by DFT, until clearly higher": 1}, "in_PBE0-D3(BJ)": {"bonds_to_the_centre": [{"ligand": "tBu", "count": 2, "distances_Å": {"Te–C": 2.193}, "bond_order": 0.91, "relaxed_force_constant_N_per_m": 172, "ligand's_intrinsic_charge_e": -0.08}], "angles_degrees": {"C–Te–C": [105]}, "centre's_charge_e": {"intrinsic": 0.17, "Bader": 0.31}, "dipole_moment_D": 1.53, "highest_filled_level_eV": -5.56, "orbital_gap_eV": 5.3, "zero_point_energy_kJ_per_mol": 637.7, "entropy_at_298_K_J_per_mol_K": 459, "strongest_harmonic_infrared_bands_[cm⁻¹,km/mol]": [[1171, 118], [1393, 53], [3023, 251], [3099, 71], [3108, 39]], "atoms_Å": "Te 0.000 0.000 0.000; C -2.424 0.048 1.897; C -1.501 1.042 1.213; C -2.281 1.851 0.188; C -0.855 1.969 2.226; H -1.896 -0.575 2.618; H -2.905 -0.611 1.173; H -3.208 0.592 2.438; H -2.724 1.214 -0.581; H -1.651 2.595 -0.303; H -3.100 2.378 0.691; H -0.170 2.671 1.749; H -0.308 1.421 2.993; H -1.636 2.548 2.734; C 0.814 -1.447 2.610; C 1.478 -0.756 1.434; C 2.391 0.364 1.905; C 2.274 -1.764 0.617; H 0.136 -2.236 2.283; H 1.586 -1.902 3.243; H 0.255 -0.749 3.234; H 3.165 -0.051 2.562; H 2.885 0.853 1.065; H 1.852 1.125 2.468; H 1.651 -2.596 0.286; H 2.730 -1.303 -0.262; H 3.084 -2.169 1.234"}}, {"species": "H2O", "name": "water", "formula": "H2O", "smiles": "O", "spin": "singlet"}, {"species": "Te(tBu)(OH)", "name": "(tert-butyl)(hydroxo)tellurium", "formula": "C4H10OTe", "spin": "singlet", "starts_relaxed": {"by the learned potential": 32, "by DFT, until clearly higher": 1}, "in_PBE0-D3(BJ)": {"bonds_to_the_centre": [{"ligand": "tBu", "count": 1, "distances_Å": {"Te–C": 2.175}, "bond_order": 0.89, "relaxed_force_constant_N_per_m": 178, "ligand's_intrinsic_charge_e": -0.09}, {"ligand": "OH", "count": 1, "distances_Å": {"Te–O": 1.972}, "bond_order": 0.82, "relaxed_force_constant_N_per_m": 315, "ligand's_intrinsic_charge_e": -0.43}], "angles_degrees": {"C–Te–O": [96]}, "centre's_charge_e": {"intrinsic": 0.52, "Bader": 0.71}, "dipole_moment_D": 2.06, "highest_filled_level_eV": -5.89, "orbital_gap_eV": 4.49, "zero_point_energy_kJ_per_mol": 354.0, "entropy_at_298_K_J_per_mol_K": 391, "strongest_harmonic_infrared_bands_[cm⁻¹,km/mol]": [[348, 64], [609, 66], [1184, 56], [3025, 107], [3888, 90]], "atoms_Å": "Te 0.000 0.000 0.000; C -2.632 0.833 -1.059; C -2.172 -0.073 0.071; C -2.636 -1.501 -0.146; C -2.632 0.445 1.421; H -2.293 0.474 -2.034; H -3.726 0.860 -1.082; H -2.283 1.860 -0.924; H -2.250 -2.165 0.630; H -3.731 -1.543 -0.097; H -2.323 -1.885 -1.118; H -2.213 -0.148 2.236; H -2.342 1.486 1.571; H -3.725 0.380 1.486; O 0.296 -1.175 1.556; H 0.410 -2.070 1.232"}}, {"species": "isobutane", "name": "isobutane", "formula": "C4H10", "smiles": "CC(C)C", "spin": "singlet"}], "run_times": ["search over shapes, conformers and spins, with the learned potential OrbMol-v2, 4 runs (3 to 27 atoms): 13 to 121 s each on 4 vCPUs (AMD EPYC).", "PBE0-D3(BJ) relaxations and vibrations, in the DFT code (27 atoms): 201 s on 16 vCPUs (AMD EPYC).", "single points in four functionals, with PBE0's charges and bond orders, in the DFT code, 2 runs (27 to 30 atoms): 140 to 316 s each on 16 vCPUs (AMD EPYC).", "PBE0-D3(BJ) relaxations and vibrations, in the DFT code, 2 runs (3 to 14 atoms): 7 to 44 s each on 4 vCPUs (AMD EPYC).", "single points in four functionals, with PBE0's charges and bond orders, in the DFT code, 2 runs (3 to 14 atoms): 13 to 52 s each on 4 vCPUs (AMD EPYC).", "PBE0-D3(BJ) relaxations and vibrations, in the DFT code (16 atoms): 145 s on 8 vCPUs (AMD EPYC).", "single points in four functionals, with PBE0's charges and bond orders, in the DFT code (16 atoms): 180 s on 8 vCPUs (AMD EPYC).", "PBE0 single points without and with spin–orbit coupling, in the DFT code, 2 runs (27 to 30 atoms): 26 to 38 s each on 8 vCPUs (AMD EPYC).", "CCSD(T) in a triple-zeta basis, and MP2 in a quadruple-zeta one, in the DFT code, 2 runs (27 to 30 atoms): 28 to 42 s each on one H200.", "PBE0 single points without and with spin–orbit coupling, in the DFT code, 3 runs (3 to 16 atoms): 3 to 21 s each on 4 vCPUs (AMD EPYC).", "CCSD(T) in a triple-zeta basis, and MP2 in a quadruple-zeta one, in the DFT code (3 atoms): 3 s on 4 vCPUs (AMD EPYC).", "CCSD(T) in a triple-zeta basis, and MP2 in a quadruple-zeta one, in the DFT code, 2 runs (14 to 16 atoms): 26 to 145 s each on 16 vCPUs (AMD EPYC).", "search for the saddle point, with the learned potential OrbMol-v2 (30 atoms): 470 s on 4 vCPUs (AMD EPYC).", "PBE0-D3(BJ) saddle search and vibrations, in the DFT code (30 atoms): 213 s on 16 vCPUs (AMD EPYC)."]}